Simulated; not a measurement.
{"formula": "Tl2AsOF5", "space_group": "I4mm", "property": "Bader charges", "method": {"name": "r²SCAN+rVV10, with Bader's analysis of the density", "program": "our DFT code", "known_error": "In our tests on over 100 crystals, our DFT code's and VASP's mean charges of an element differed by 0.01 e in the median, and by about 0.3 e at most, in perchlorates, where our DFT code's match a calculation with all the electrons."}, "notes": ["A Bader charge is not an oxidation state: in a salt it's usually smaller, and in an alloy it also counts how the atoms share the space.", "Our own script averages the atoms' charges, and gives any maximum of the density on a bond between two like atoms of a non-metal or metalloid to those atoms.", "The values leave out spin–orbit coupling.", "The remaining notes are on the crystal's structure and ground state.", "The gap of a halide in r²SCAN+rVV10 is typically 25 to 35% too narrow, by our tests.", "With spin–orbit coupling a gap in r²SCAN+rVV10 is usually too narrow, so it needn't be nearer the real one than the gap without."], "values": {"mean_charges_e": {"Tl": 0.89, "As": 3.08, "O": -1.2, "F": -0.73}, "mean_basin_volumes_Å3": {"Tl": 27.6, "As": 5.5, "O": 15.6, "F": 14.1}}, "structure": {"cell": {"a": 5.721, "c": 9.189}, "sites": [["Tl", "4b", 0, 0.5, 0], ["As", "2a", 0, 0, 0.2369], ["O", "2a", 0, 0, 0.055], ["F", "2a", 0, 0, 0.4361], ["F", "8c", 0.2202, 0.2202, 0.2594]], "relaxed_in": "r²SCAN+rVV10", "starting_structure": "a calculated one from the Alexandria database"}, "ground_state": {"method": "r²SCAN+rVV10", "program": "our DFT code", "energy_above_hull_meV_per_atom": 30, "magnetic_order": "none"}, "notes_on_the_results": {"notes": ["The basins leave out 2% of the cell, where the density is under 0.001 electrons per bohr³."]}, "run_times": {"this_property": ["Our DFT code, r²SCAN+rVV10 single point with Bader charges (9 atoms, 245 k-points): 28 s on 4 vCPUs (Intel Xeon)."]}}